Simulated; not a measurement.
{"formula": "AgCu2TaSe4", "space_group": "P-42m", "property": "point defect", "of": {"defect": "Ta vacancy"}, "method": {"name": "HSE06 supercell at one k-point, with the atoms held where r²SCAN+rVV10 left them after a search in PBEsol, and corrected for its size", "program": "VASP 6.6.1, with our DFT code for the band gap and the permittivities, and pydefect 0.10.1 for the correction"}, "notes": ["Charges from +1 to −5 were calculated, in a supercell of 48 atoms whose images lie 10.0 Å apart. There, at one mean-value k-point, away from Γ, VASP relaxed 42 defect structures with PBEsol, and then, with r²SCAN+rVV10, the best at each charge that the defect held. A relaxation stops, often at its first step in the second functional, once it is predicted to gain under 4 meV more in the first or 8 meV in the second, and that gain is counted. One that runs out of steps may have up to 50 meV left. The size correction (after Kumagai and Oba) uses a static permittivity of 6.1 to 6.7 by axis.", "At a charge of −3 or above, the vacancy's holes can bond the anions around it in many ways. So further starting structures brought those anions together, or moved one towards the empty site. The most promising new structures, if any, were also relaxed in r²SCAN+rVV10, and count where it finds them clearly lower. A still lower one isn't ruled out.", "Only the nearest neighbours are listed, so longer bonds may be left out.", "The remaining notes are on the crystal's structure and ground state.", "r²SCAN+rVV10 puts Cu's and Ag's filled d levels too high, so such a compound's gap is typically 0.6 to 1.1 eV too narrow, and can close."], "caution": "Some of these results are doubtful; see the notes after them.", "structure": {"cell": {"a": 5.651, "c": 6.056}, "sites": [["Ag", "1a", 0, 0, 0], ["Cu", "2f", 0.5, 0, 0.5], ["Ta", "1c", 0, 0, 0.5], ["Se", "4n", 0.2555, 0.2555, 0.2748]], "relaxed_in": "r²SCAN+rVV10", "starting_structure": "a calculated one, made by putting other elements into a structure from the Materials Project or the Crystallography Open Database and relaxing it with the learned potential PET-OMat"}, "values": {"host_band_gap_eV": 2.31, "stable_charges": [0, -2, -3], "further_charges_may_be_stable": true, "transition_levels": [{"charges": "0/-2", "above_valence_band_eV": 1.1, "below_conduction_band_eV": 1.21}, {"charges": "-2/-3", "above_valence_band_eV": 1.98, "below_conduction_band_eV": 0.33}]}, "ground_state": {"method": "r²SCAN+rVV10", "program": "our DFT code", "energy_above_hull_meV_per_atom": 0, "magnetic_order": "none"}, "notes_on_the_results": {"notes": ["VASP then ran HSE06 on six of the defect's structures and on the perfect cell, with the atoms held. Those are the states that were stable in r²SCAN or might become so, and the hybrid hasn't tested any other charge. The valence-band top is the perfect cell's highest level, moved by r²SCAN's step from its k-point to the true top, and the gap of 2.3 eV is HSE06's by our DFT code. These values leave out spin–orbit coupling, which narrows the ground state's gap by 0.03 eV.", "As the Fermi level rises through the gap, the defect's charge goes from 0 to −2, then −3. (0/−2) lies 1.10 eV above the valence-band top and 1.21 eV below the conduction-band bottom. It takes more than one electron at once (negative U), and there the charge −1 lies 0.23 eV higher. (−2/−3) lies 1.98 eV above the valence-band top and 0.33 eV below the conduction-band bottom. No positive state was found to be stable in the gap.", "Counting from the valence-band top, the study from r²SCAN+rVV10's energies, in the same gap, has (+1/0) at 0.20 eV; (0/−1) at 0.92 eV; (−1/−2) at 1.49 eV; (−2/−3) at 2.09 eV.", "At a charge of −3, its 4 nearest Se (at first 2.46 Å away) move by up to 0.7 Å outwards and 0.9 Å inwards, and its 4 nearest Cu (at first 2.83 Å away) move about 0.15 Å inwards, and two Se have formed a bond of 2.52 Å. At a charge of −2, with one unpaired electron and 54% of the atoms' spin on two Se, its 4 nearest Se (at first 2.46 Å away) move by up to 0.6 Å outwards and 0.9 Å inwards, and its 4 nearest Cu (at first 2.83 Å away) move about 0.1 Å inwards, and two Se have formed a bond of 2.53 Å. At a charge of 0, with one unpaired electron and 54% of the atoms' spin on two Se and one Cu, one Se atom nearby moves 1.0 Å towards the site, and then has 2 Cu at 2.39 Å, 1 Se at 2.45 Å and 1 Ag at 2.63 Å, while one other Se atom moves 1.0 Å towards the site.", "The study in r²SCAN has these doubts, which the hybrid hasn't tested. With the Fermi level at the conduction-band bottom, Cu on Ta's site and a distant vacancy of Cu together cost 1.5 eV less, so there this vacancy may turn into such a pair."], "on_the_method": {"known_error": "This sort of defect wasn't checked systematically, but donors' levels deeper than 0.1 eV were 0.3 eV from measured ones on average, and anion vacancies' 0.5 eV."}}, "run_times": {"this_property": ["Our DFT code, r²SCAN single point, 2 runs (8 atoms): 6 s (48 k-points) and 15 s (192 k-points) on 4 vCPUs (AMD EPYC).", "Our DFT code, r²SCAN single point with band energies, 2 runs (8 atoms, 48 k-points): 6 s (bands at 13 k-points) and 16 s (bands at 41 k-points) on 4 vCPUs (AMD EPYC).", "Our DFT code, HSE06 single point with band energies (8 atoms, 54 k-points, bands at 8 k-points): 92 s on 16 vCPUs (Intel Xeon).", "Our DFT code, r²SCAN single point with band energies (8 atoms, 5×5×5 k-mesh, bands at 4 k-points): 7 s on 4 vCPUs (AMD EPYC).", "Our DFT code, r²SCAN DFPT Γ-point phonons, permittivity and Born charges with their ground state (8 atoms, 5×5×5 k-mesh, further k-points of its own for the field's response): 52 s on 16 vCPUs (Intel Xeon).", "pydefect, finite-size charge corrections, 61 runs: 2 to 4 s each on 4 vCPUs, summing to 3.3 min.", "Its runs, timed or not, include those on the perfect crystal, and the semilocal search for the defect's structures."]}}